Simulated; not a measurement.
{"formula": "Fe5Co3", "space_group": "I4/mmm", "property": "magnetocrystalline anisotropy and orbital moments", "method": {"name": "r²SCAN with spin–orbit coupling, in the projected form, by second variation, summed by tetrahedra, without the spins' canting", "program": "dft", "known_error": "On 20 ferromagnetic metals in our tests, given their measured structures and orders, it had the measured easy direction for 16 and the anisotropy constant within a factor of two for 10, but another order can reverse its sign. r²SCAN has no unique form for spins that can tilt. On 60 random magnets with small cells, in the DFT code but with smearing, older PAW data and coarser k-meshes, the spin–orbit part in its multicollinear form, which we trust less, differed from the projected form's by a median of 21%, and had the other sign for 6."}, "notes": ["The anisotropy is for 0 K, and includes the dipolar energy. We haven't tested the orbital moments against measurements.", "An element's sites are numbered as they come in the structure.", "The remaining notes are on the crystal's structure and ground state.", "r²SCAN puts the magnetic metals Cr, Fe and Co too low in energy beside many of their compounds, so one that has been made can seem unstable, most of all where that element is among its competing phases.", "r²SCAN can give a metal moments that are too large, or that the real one lacks, and can choose the wrong order."], "values": {"anisotropy_constant_MJ_per_m3": -0.2, "anisotropy_energy_meV_per_magnetic_atom": -0.014, "easy_plane_at_right_angles_to": "c", "direction_is_clear_of_the_k_point_error": true, "field_that_turns_it_out_of_the_plane_T": 0.21, "spin_magnetisation_T": 2.44, "orbital_moments_μB": {"spins along c": {"Fe1": 0.048, "Fe2": 0.05, "Co1": 0.071, "Co2": 0.065}, "spins along a": {"Fe1": 0.05, "Fe2": 0.051, "Co1": 0.07, "Co2": 0.067}}}, "structure": {"cell": {"a": 4.007, "c": 11.352}, "sites": [["Fe", "2a", 0, 0, 0], ["Fe", "8g", 0, 0.5, 0.1254], ["Co", "2b", 0, 0, 0.5], ["Co", "4e", 0, 0, 0.2503]], "relaxed_in": "r²SCAN", "starting_structure": "a calculated one from the Alexandria database"}, "ground_state": {"method": "r²SCAN", "program": "dft", "energy_above_hull_meV_per_atom": 2, "magnetic_order": "ferromagnetic"}, "notes_on_the_results": {"notes": ["Spin–orbit coupling is added to the collinear state by second variation. In r²SCAN the spin moments within atomic spheres are Fe1 2.56, Fe2 2.97, Co1 1.93, Co2 1.90 μB. The magnetic atoms are taken to be those of Fe1, Fe2, Co1 and Co2.", "The spins lie in the plane at right angles to c. Along c they cost 0.0142 meV per magnetic atom more, so K = −0.199 MJ/m³, to within about 0.014 from the k-points and how they are summed.", "In meV per magnetic atom, the energy along a less that along c is made of −0.0125 from spin–orbit coupling in second variation with smearing, −0.0016 from removing the smearing and +0.0000 from the dipolar fields between the atoms (without a sample's shape). Half the change in each element's spin–orbit energy is Fe −0.0076, Co −0.0046. That splits what two elements cause together equally between them, and would add up to the first part if second order were exact.", "Orbital moments are means over a site's atoms, projected on orthogonalised (Löwdin) atomic orbitals, in second variation, and positive where parallel to the atom's spin.", "As a magnet it has no easy axis, and so no magnetic hardness.", "The dipolar part is summed over the spin density of the run without spin–orbit coupling. It leaves out each atom's field on itself, taking an atom to be all the points that lie nearest to it.", "In its projected form, r²SCAN sees the spin density only along the direction that is being tested, so a tilt of the spins away from that direction has no exchange field. Symmetry lets the spins cant when they lie along some of these directions. The projected form leaves out the energy of that canting, which can exceed the whole anisotropy, and reverse its sign.", "The finest k-mesh has 4,096 points. The directions' energies are summed on it by tetrahedra, which have no smearing but converge more slowly with the k-mesh. The density, the spin and orbital moments and the elements' shares have a Gaussian smearing of 0.1 eV. The PAW data and the cutoff, of 561 eV, are the defaults of the DFT code."]}, "run_times": {"this_property": ["r²SCAN single point (8 atoms, 512 k-points, spin-polarised): 21 s on 4 vCPUs (Intel Xeon).", "NumPy and SciPy, dipolar sum over the spin density: 4 s on 4 vCPUs (Intel Xeon).", "r²SCAN single point with force-theorem magnetic anisotropy, continued from the converged state, 2 runs (8 atoms, 512 k-points, spin-polarised): 68 s and 3.2 min (4,096-point k-mesh for the non-self-consistent bands) on 4 vCPUs (Intel Xeon).", "Together these used 19 vCPU-minutes."]}}